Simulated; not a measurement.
{"title": "NH₃(g) + H* → NH₂* + H₂(g), at a surface C atom on H-covered 4H-SiC(000-1)", "sort": "exchange with a surface group", "process": "epitaxy on 4H-SiC from the vapour, or its doping, pretreatment or contamination", "equation": "NH₃(g) + H* → NH₂* + H₂(g)", "surface": "H-covered 4H-SiC(000-1): the face that ends in C. Each dangling bond bears H. The site is a surface C atom. In the equation, * marks a group on the surface.", "molecules": ["ammonia"], "series": [{"series": "exchange with a surface group, as the reaction changes (crystal: 4H-SiC; face: (000-1); cover of the other sites: H; at a surface C atom)", "what_changes": "the reaction", "here": "NH₃(g) + H* → NH₂* + H₂(g)"}, {"series": "exchange with a surface group, as the face changes (reaction: NH₃(g) + H* → NH₂* + H₂(g); crystal: 4H-SiC; cover of the other sites: H)", "what_changes": "the face", "here": "(000-1), at a surface C atom"}], "method": {"slab": "The slab has 8 atomic layers, and was built at the bulk's r²SCAN+rVV10 lattice constants. Its lowest two layers are held, as is the underside's ending of H. The top's reconstruction and cover were chosen, and weren't tested against others. For this record DFT relaxed all but the 36 held atoms of the slab's 120 (Si₄₈C₄₈H₂₄), in a periodic cell of 10.65 by 10.65 Å at 120° (0.98 nm²) that is 27.5 Å high.", "dft": "Plane-wave PAW DFT in our DFT code, with a cutoff of 510 eV (around which the plane waves fade out), a 2×2 mesh of k-points shifted from Γ by 0.5 and 0.5 of a step, Gaussian smearing of 0.02 eV and a dipole correction. Each gas is one molecule in a box, at the same cutoff. Structures were converged on r²SCAN+rVV10's own forces, to 0.03 eV/Å unless a doubt says otherwise, by our optimiser, in which a learned potential only chooses the next point. Each energy is then a single point with a search for lower electronic states, magnetic ones included. The values in HSE06-D3(BJ), rev-vdW-DF2 and RPBE are such single points on r²SCAN+rVV10's structures, and not those methods' own minima or saddles. RPBE has no dispersion term, so can put a state that dispersion binds, as it does a large adsorbed molecule, far too high.", "search": "Paths were searched with the potential PET-MAD (PET-MAD-S 1.6, learned from r²SCAN without spin), with D3(BJ) added. From 1 choice of reacting atoms it relaxed 111 poses with the bonds half made, tried to climb from 16 of them to saddles, and drove the bonds from 10 other starts, and found 8 paths, repeats included. One of the lowest paths was then tried in DFT. Each saddle has a negative curvature in DFT, and was followed down on both sides. A lower path, or another reaction altogether, may exist. Any barrier between the gas and the path's start wasn't searched for in DFT.", "clusters": "A value “on a cluster” is the slab's in HSE06-D3(BJ), plus the named method's less HSE06-D3(BJ)'s on CH13NSi3, which is cut from each structure around the reacting atoms, with H on its 9 cut bonds. A gas is its own cluster. Those runs are our DFT code's, all-electron and scalar-relativistic, with the functionals in x2c-TZVPPall with added diffuse functions, and with no counterpoise correction. CCSD(T) is on restricted Hartree–Fock orbitals, with a frozen core and frozen natural orbitals, in x2c-TZVPPall, and MP2 adds the step to x2c-QZVPPall with diffuse functions, without extrapolating. Whatever the cluster leaves out, such as most of a molecule's binding by dispersion, stays the hybrid's. As a test of the cut, the change from r²SCAN+rVV10 to HSE06-D3(BJ) in the reaction energy differs by 0.01 eV between cluster and slab, or 1% of that value.", "zero_point_terms": "They are harmonic, from the vibrations of 9 atoms at and around the reacting bonds, with all the others held. Each is for r²SCAN+rVV10's own states, and needn't suit a method whose value is between others.", "warnings": "The optimiser's points go through the program's interface for dynamics, which can warn of a trajectory's energy whenever the search jumps to an unrelated structure. A real change of electronic state at a given structure shows against its single point, and is then listed as a doubt."}, "known_errors": ["This sort of step hasn't been checked against measurements. Where 17 of our saddles' energies from the gas were set against experiments, mostly for small molecules on silicon and metals, r²SCAN+rVV10 was off by 0.38 eV on average (70% of their mean size), and too low in 16. On the same structures the error was 0.30 eV (55%) in rev-vdW-DF2, 0.28 eV (51%) in RPBE.", "In 94 random steps of this kind, a second search with two to four times the tries found a path more than 0.1 eV lower, or one with no barrier, in 6, where barriers averaged 1.0 eV. Six slower ones hadn't ended, and neither search can find a mechanism that wasn't among its routes.", "On our structures, mostly of non-metals, VASP's single points repeated 133 of r²SCAN+rVV10's barriers to 0.008 eV on average (1% of their mean size), and 159 reaction energies to 0.012 eV (1%). A finer k-mesh moved such values by under 0.01 eV on average (under 1%), and by 0.17 eV at most.", "Energies are electronic ones, extrapolated to no smearing, with no zero-point, thermal or entropy terms and no spin–orbit coupling. They hold for this slab and coverage, and the slab's size wasn't varied for this case."], "reacting_bonds": {"site_and_mechanism": "the two bonds swap partners", "bonds_to_form": ["N121–C6", "H122–H119"], "bonds_to_break": ["N121–H122", "C6–H119"]}, "outcome": "One saddle was found on the path.", "values": [{"quantity": "barrier", "definition": "The energy of the saddle less that of the path's start.", "eV": {"r²SCAN+rVV10": 4.5, "CCSD(T) on a cluster": null, "HSE06-D3(BJ)": 4.74, "rev-vdW-DF2": 4.54, "RPBE": 4.47, "ωB97M-V on a cluster": null}, "agreement": "The slab's 3 methods with dispersion span 0.24 eV, or 5% of r²SCAN+rVV10's value.", "zero_point_term_to_add_eV": {"r²SCAN+rVV10": -0.35}}, {"quantity": "saddle's energy from the gas", "definition": "The energy of the saddle less that of the reactants apart. It's negative where the saddle lies below the gas's level.", "eV": {"r²SCAN+rVV10": 4.37, "CCSD(T) on a cluster": null, "HSE06-D3(BJ)": 4.59, "rev-vdW-DF2": 4.42, "RPBE": 4.52, "ωB97M-V on a cluster": null}, "agreement": "The slab's 3 methods with dispersion agree on the sign, and span 0.22 eV, or 5% of r²SCAN+rVV10's value. RPBE, without dispersion, has the same sign as r²SCAN+rVV10.", "zero_point_term_to_add_eV": {"r²SCAN+rVV10": -0.31}}, {"quantity": "reverse barrier", "definition": "The energy of the saddle less that of the path's end.", "eV": {"r²SCAN+rVV10": 3.17, "CCSD(T) on a cluster": null, "HSE06-D3(BJ)": 3.38, "rev-vdW-DF2": 3.37, "RPBE": 3.04, "ωB97M-V on a cluster": null}, "agreement": "The slab's 3 methods with dispersion span 0.21 eV, or 7% of r²SCAN+rVV10's value.", "zero_point_term_to_add_eV": {"r²SCAN+rVV10": -0.16}}, {"quantity": "largest rise", "definition": "Each method's own largest rise from one state to a later one, between the reactants and the products, among the states that it calculated. In r²SCAN+rVV10 it's from the path's start to the saddle.", "eV": {"r²SCAN+rVV10": 4.5, "CCSD(T) on a cluster": null, "HSE06-D3(BJ)": 4.74, "rev-vdW-DF2": 4.54, "RPBE": 4.52, "ωB97M-V on a cluster": null}, "agreement": "The slab's 3 methods with dispersion span 0.24 eV, or 5% of r²SCAN+rVV10's value.", "zero_point_term_to_add_eV": {"r²SCAN+rVV10": -0.35}}, {"quantity": "adsorption energy", "definition": "The energy of the path's start less that of the reactants apart. It's negative where the gas binds, before it reacts. Only places near the reacting sites were searched.", "eV": {"r²SCAN+rVV10": -0.13, "CCSD(T) on a cluster": -0.15, "HSE06-D3(BJ)": -0.16, "rev-vdW-DF2": -0.13, "RPBE": 0.06, "ωB97M-V on a cluster": -0.14}, "agreement": "The slab's 3 methods with dispersion agree on the sign, and span 0.03 eV, or 23% of r²SCAN+rVV10's value. RPBE, without dispersion, has the opposite sign to r²SCAN+rVV10.", "zero_point_term_to_add_eV": {"r²SCAN+rVV10": 0.03}}, {"quantity": "reaction energy", "definition": "The energy of the products apart less that of the reactants apart. It's negative where the step releases energy. The surface after was relaxed from this path's end, and may not be in its lowest form.", "eV": {"r²SCAN+rVV10": 1.24, "CCSD(T) on a cluster": 1.26, "HSE06-D3(BJ)": 1.27, "rev-vdW-DF2": 1.09, "RPBE": 1.47, "ωB97M-V on a cluster": 1.26}, "agreement": "The slab's 3 methods with dispersion agree on the sign, and span 0.18 eV, or 15% of r²SCAN+rVV10's value. RPBE, without dispersion, has the same sign as r²SCAN+rVV10.", "zero_point_term_to_add_eV": {"r²SCAN+rVV10": -0.2}}, {"quantity": "reaction energy before anything leaves", "definition": "The energy of the path's end less that of the reactants apart.", "eV": {"r²SCAN+rVV10": 1.2, "CCSD(T) on a cluster": 1.2, "HSE06-D3(BJ)": 1.21, "rev-vdW-DF2": 1.04, "RPBE": 1.48, "ωB97M-V on a cluster": 1.2}, "agreement": "The slab's 3 methods with dispersion agree on the sign, and span 0.17 eV, or 14% of r²SCAN+rVV10's value. RPBE, without dispersion, has the same sign as r²SCAN+rVV10.", "zero_point_term_to_add_eV": {"r²SCAN+rVV10": -0.15}}, {"quantity": "desorption energy of what leaves", "definition": "The energy of the products apart less that of the path's end. It includes the surface's relaxation afterwards, and no barrier to it was searched for.", "eV": {"r²SCAN+rVV10": 0.04, "CCSD(T) on a cluster": 0.06, "HSE06-D3(BJ)": 0.07, "rev-vdW-DF2": 0.05, "RPBE": -0.02, "ωB97M-V on a cluster": 0.06}, "agreement": "The slab's 3 methods with dispersion agree on the sign, and span 0.03 eV.", "zero_point_term_to_add_eV": {"r²SCAN+rVV10": -0.05}}], "rate_constants": {"about": "log₁₀ of rates in s⁻¹ over one saddle at one site, by harmonic transition-state theory. Each takes its method's energies, and r²SCAN+rVV10's quantum vibrations of the atoms that the zero-point terms cover, with those under 50 cm⁻¹ raised to that. The spread is that of the methods with dispersion. It isn't the whole error, since tunnelling, other paths, anharmonic motion and the other atoms' entropy are left out. None is given where a barrier is too low for the theory, or from a molecule that the method binds by under 3kT. They haven't been checked against measurements, and aren't rates of growth or etching.", "tables": [{"of": "From the gas over the saddle. It's for a free site and an ideal gas at 1 Torr, and holds while adsorbed molecules mostly desorb again. None is given where they would mostly fill the site.", "rates": [{"celsius": 1100, "log10_per_second": {"r²SCAN+rVV10": -8.3, "HSE06-D3(BJ)": -9.1, "rev-vdW-DF2": -8.5, "RPBE": -8.9}, "spread_in_decades": 0.8}, {"celsius": 1350, "log10_per_second": {"r²SCAN+rVV10": -5.7, "HSE06-D3(BJ)": -6.4, "rev-vdW-DF2": -5.9, "RPBE": -6.2}, "spread_in_decades": 0.7}, {"celsius": 1600, "log10_per_second": {"r²SCAN+rVV10": -3.8, "HSE06-D3(BJ)": -4.4, "rev-vdW-DF2": -4.0, "RPBE": -4.3}, "spread_in_decades": 0.6}]}]}, "notes": ["Where two minima follow each other on the path, the saddle between them wasn't located. They can differ in conformation or in bonding.", "CCSD(T) on a cluster gave no energy for the saddle. A closed shell or a doublet on the cluster can't stand for the slab's spin.", "ωB97M-V on a cluster gave no energy for the saddle. A closed shell or a doublet on the cluster can't stand for the slab's spin."], "states": {"about": "All of these are r²SCAN+rVV10's, unless a key names another method. An atom's number is its place in the cell, and a bonded neighbour is any atom within about 1.3 times the sum of the covalent radii, which at a saddle can be a mere contact. Energies count from the surface before the step, with any arriving gas far away. An imaginary wavenumber is from DFT's curvature along a direction that the optimiser's model gave, so its size is a lower limit. Stiff vibrations are the harmonic ones above 1300 cm⁻¹, of the atoms around the reacting bonds alone. Atoms' moments are Hirshfeld's. A slab's gap and edges are those of the whole thin slab at its k-points, surface states and underside included, so they aren't the material's own. Those points omit Γ, so they can overstate even the slab's gap, and serve only to compare states. Where a molecule has no bound empty level, its LUMO is a state of its box. The dipole is the whole cell's, and is positive where its positive end is on top.", "in_order": [{"state": "the surface before the step", "is": "a minimum", "lengths_Å": {"C6–H119": 1.1}, "stiff_vibrations_per_cm": [2990], "bonded_neighbours_Å": {"C6": "H119 1.10, Si20 1.87, Si17 1.87, Si16 1.87", "H119": "C6 1.10"}, "bader_charges_e": {"C6": -2.19, "H119": 0.0}, "gap_eV": {"r²SCAN+rVV10": 3.24, "HSE06-D3(BJ)": 3.81}, "band_edges_from_the_vacuum_eV": {"r²SCAN+rVV10": {"highest_filled": -4.17, "lowest_empty": -0.93}, "HSE06-D3(BJ)": {"highest_filled": -4.54, "lowest_empty": -0.73}}, "dipole_e_Å": 1.12}, {"state": "the arriving gas", "is": "a molecule of NH₃", "lengths_Å": {"N121–H122": 1.01}, "stiff_vibrations_per_cm": [1670, 1671, 3473, 3592, 3595], "bonded_neighbours_Å": {"N121": "H122 1.01, H123 1.01, H124 1.01", "H122": "N121 1.01"}, "bader_charges_e": {"N121": -1.05, "H122": 0.35}, "homo_lumo_gap_eV": {"r²SCAN+rVV10": 6.23, "HSE06-D3(BJ)": 6.76}}, {"state": "the path's start", "is": "a minimum", "energy_eV": -0.13, "lengths_Å": {"N121–C6": 4.03, "H122–H119": 2.26, "N121–H122": 1.01, "C6–H119": 1.1}, "stiff_vibrations_per_cm": [1661, 1663, 2986, 3459, 3581, 3585], "bonded_neighbours_Å": {"C6": "H119 1.10, Si20 1.87, Si16 1.87, Si17 1.88", "H119": "C6 1.10", "N121": "H124 1.01, H123 1.01, H122 1.01", "H122": "N121 1.01"}, "bader_charges_e": {"C6": -2.18, "H119": -0.01, "N121": -1.06, "H122": 0.35, "sum over the atoms from the gas": 0.0}, "gap_eV": {"r²SCAN+rVV10": 3.24, "HSE06-D3(BJ)": 3.81}, "dipole_e_Å": 1.11}, {"state": "the saddle", "is": "a saddle", "energy_eV": 4.37, "lengths_Å": {"N121–C6": 4.76, "H122–H119": 0.76, "N121–H122": 2.16, "C6–H119": 2.34}, "angles_deg": {"H122–N121–C6": 28, "H119–C6–N121": 26, "N121–H122–H119": 150, "C6–H119–H122": 153}, "imaginary_wavenumber_per_cm": 55, "stiff_vibrations_per_cm": [1525, 3348, 3443, 4020], "bonded_neighbours_Å": {"C6": "Si20 1.84, Si16 1.84, Si17 1.84", "H119": "H122 0.76", "N121": "H124 1.03, H123 1.03", "H122": "H119 0.76"}, "bader_charges_e": {"C6": -2.29, "H119": 0.01, "N121": -0.71, "H122": -0.01}, "moments_muB": {"cell": 0.0, "N121": 0.83, "C6": -0.54}, "gap_eV": {"r²SCAN+rVV10": 0.8, "HSE06-D3(BJ)": 1.5}, "dipole_e_Å": 1.02}, {"state": "intermediate 1", "is": "a minimum", "energy_eV": 4.35, "lengths_Å": {"N121–C6": 5.13, "H122–H119": 0.75, "N121–H122": 2.85, "C6–H119": 2.65}}, {"state": "the path's end", "is": "a minimum", "energy_eV": 1.2, "lengths_Å": {"N121–C6": 1.5, "H122–H119": 0.74, "N121–H122": 3.96, "C6–H119": 4.6}, "stiff_vibrations_per_cm": [1635, 3418, 3495, 4395], "bonded_neighbours_Å": {"C6": "N121 1.50, Si17 1.89, Si16 1.89, Si20 1.89", "H119": "H122 0.74", "N121": "H123 1.02, H124 1.02, C6 1.50", "H122": "H119 0.74"}, "bader_charges_e": {"C6": -1.82, "H119": 0.0, "N121": -1.02, "H122": 0.0}, "gap_eV": {"r²SCAN+rVV10": 3.18, "HSE06-D3(BJ)": 3.77}, "dipole_e_Å": 1.06}, {"state": "the surface after the step", "is": "a minimum", "lengths_Å": {"N121–C6": 1.5}, "stiff_vibrations_per_cm": [1633, 3422, 3500], "bonded_neighbours_Å": {"C6": "N121 1.50, Si16 1.89, Si17 1.89, Si20 1.89", "N121": "H123 1.02, H124 1.02, C6 1.50"}, "bader_charges_e": {"C6": -1.82, "N121": -1.02}, "gap_eV": {"r²SCAN+rVV10": 3.18, "HSE06-D3(BJ)": 3.76}, "band_edges_from_the_vacuum_eV": {"r²SCAN+rVV10": {"highest_filled": -4.25, "lowest_empty": -1.08}, "HSE06-D3(BJ)": {"highest_filled": -4.64, "lowest_empty": -0.88}}, "dipole_e_Å": 1.05}, {"state": "the leaving gas", "is": "a molecule of H₂", "lengths_Å": {"H122–H119": 0.74}, "stiff_vibrations_per_cm": [4433], "bonded_neighbours_Å": {"H119": "H122 0.74", "H122": "H119 0.74"}, "bader_charges_e": {"H119": 0.0, "H122": 0.0}, "homo_lumo_gap_eV": {"r²SCAN+rVV10": 10.91, "HSE06-D3(BJ)": 11.49}}]}, "structures": {"about": "Positions in Å of the reacting groups and the atoms that hold them, with the vacuum along +z. The slab is periodic in its plane, so two bonded atoms may be printed a cell apart. The minima and saddles are r²SCAN+rVV10's.", "the path's start": "C6 3.55 3.08 15.64; Si16 4.44 1.54 15.05; Si17 1.77 3.07 15.05; Si20 4.44 4.61 15.04; H119 3.56 3.10 16.74; N121 2.18 1.30 18.99; H122 2.76 1.58 18.21; H123 2.00 0.31 18.87; H124 2.74 1.40 19.83", "the saddle": "C6 3.55 3.07 15.48; Si16 4.45 1.52 15.05; Si17 1.76 3.07 15.05; Si20 4.45 4.63 15.05; H119 3.15 2.65 17.74; N121 1.53 0.74 19.10; H122 2.76 2.34 18.32; H123 2.00 0.12 18.42; H124 2.16 0.69 19.91", "the path's end": "C6 3.55 3.08 15.68; Si16 4.43 1.53 15.04; Si17 1.77 3.06 15.04; Si20 4.44 4.61 15.03; H119 1.70 6.09 18.61; N121 3.52 3.03 17.17; H122 1.86 5.93 19.32; H123 3.09 3.88 17.54; H124 4.46 3.03 17.54"}, "run_times": ["relaxations with the learned potential PET-MAD and D3(BJ) (120 atoms): 24 s on 8 vCPUs (Intel Xeon).", "search for the step's paths with the learned potential PET-MAD and D3(BJ) (124 atoms): 2,979 s on 16 vCPUs (AMD EPYC).", "r²SCAN+rVV10 relaxation in our DFT code, with the learned potential PET-MAD choosing the steps, 3 runs (120 to 124 atoms): 44 to 139 s each on 16 vCPUs (AMD EPYC, AMD EPYC 9755).", "r²SCAN+rVV10 single point in our DFT code, with a search for lower electronic states, 10 runs (120 to 124 atoms): 63 to 522 s each on 16 vCPUs (AMD EPYC, AMD EPYC 9755, Intel Xeon, Intel Xeon 6975P-C).", "r²SCAN+rVV10 relaxation of a molecule in our DFT code, with the learned potential PET-MAD choosing the steps, 2 runs (2 to 4 atoms): 12 to 45 s each on 8 vCPUs (AMD EPYC, Intel Xeon).", "r²SCAN+rVV10 single point of a molecule in our DFT code, with a search for lower electronic states, 2 runs (2 to 4 atoms): 13 to 24 s each on 8 vCPUs (AMD EPYC, Intel Xeon).", "r²SCAN+rVV10 search for saddles and their ends in our DFT code, with the learned potential PET-MAD choosing the steps, 2 runs (124 atoms): 1,337 to 7,602 s each on 16 vCPUs (AMD EPYC, Intel Xeon 6975P-C).", "rev-vdW-DF2 single point of a molecule in our DFT code, with a search for lower electronic states, 2 runs (2 to 4 atoms): 10 to 14 s each on 8 vCPUs (AMD EPYC, Intel Xeon).", "RPBE single point of a molecule in our DFT code, with a search for lower electronic states, 2 runs (2 to 4 atoms): 6 to 8 s each on 8 vCPUs (AMD EPYC, Intel Xeon).", "HSE06-D3(BJ) single point of a molecule in our DFT code, with a search for lower electronic states, 2 runs (2 to 4 atoms): 11 to 14 s each on 8 vCPUs (AMD EPYC, Intel Xeon).", "rev-vdW-DF2 single point in our DFT code, with a search for lower electronic states (120 atoms): 62 s on 16 vCPUs (AMD EPYC).", "RPBE single point in our DFT code, with a search for lower electronic states (120 atoms): 33 s on 16 vCPUs (AMD EPYC).", "HSE06-D3(BJ) single point in our DFT code, with a search for lower electronic states (120 atoms): 14 s on one H200.", "rev-vdW-DF2 single points on 4 structures in our DFT code, with a search for lower electronic states (124 atoms): 388 s on 16 vCPUs (Intel Xeon).", "RPBE single points on 4 structures in our DFT code, with a search for lower electronic states (124 atoms): 284 s on 16 vCPUs (Intel Xeon).", "HSE06-D3(BJ) single points on 4 structures in our DFT code, with a search for lower electronic states (124 atoms): 2,994 s on 16 vCPUs (Intel Xeon).", "r²SCAN+rVV10 force constants by finite differences in our DFT code, 5 runs (120 to 124 atoms): 207 to 2,062 s each on 16 vCPUs (AMD EPYC, Intel Xeon).", "r²SCAN+rVV10 force constants by finite differences in our DFT code, 2 runs (2 to 4 atoms): 36 to 40 s each on 8 vCPUs (AMD EPYC, Intel Xeon).", "single points of a molecule or a capped cluster in HSE06-D3(BJ), ωB97M-V, r²SCAN+rVV10, in a triple-zeta basis, in our DFT code, 6 runs (2 to 18 atoms): 5 to 135 s each on 8 vCPUs (AMD EPYC, Intel Xeon).", "CCSD(T) of a molecule or a capped cluster in a triple-zeta basis, with MP2 in a quadruple-zeta one, in our DFT code, 6 runs (2 to 18 atoms): 4 to 307 s each on 8 vCPUs (AMD EPYC, Intel Xeon)."]}